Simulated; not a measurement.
{"formula": "MnSnO3", "space_group": "C2/c", "property": "magnetic ground state among collinear orders", "method": {"name": "r²SCAN+U (U = 1.7 eV on Mn)", "program": "dft", "known_error": "On oxides and halides with a U in our tests, it told rightly whether a magnet has a net moment or is an antiferromagnet in 158 of 184, missed measured ordered moments by 0.3 μB on average, and gave an order to 10 of 11 that really have none. Its competing phases and elements may have used any of our builds. Put on one zero, their energies agreed within 0.13 meV per atom in nine of ten, but about one magnetic run in fifty ended in another state."}, "notes": ["The moments are spins alone, and a site's is that within a sphere whose radius is about 0.4 of its atom's shortest bond.", "A label such as Mn1 counts that element's sites, in the structure's order.", "The values with spin–orbit coupling rest on a further run, with no atom moved and the spins started along c. All the others leave it out.", "In our tests on oxides of divalent Mn or Ni, the gap in r²SCAN with a U was mostly too narrow, by up to 1.8 eV."], "caution": "Some of these results are doubtful; see the notes after them.", "structure": {"cell": {"a": 10.387, "b": 9.242, "c": 5.554, "beta": 96.57}, "sites": [["Mn", "4e", 0, 0.112, 0.25], ["Mn", "4e", 0, 0.7099, 0.25], ["Sn", "8f", 0.2493, 0.4209, 0.0459], ["O", "8f", 0.1263, 0.064, 0.6249], ["O", "8f", 0.1275, 0.2395, 0.0669], ["O", "8f", 0.1461, 0.4364, 0.7123]], "relaxed_in": "r²SCAN+U (U = 1.7 eV on Mn)", "starting_structure": "a calculated one from the Alexandria database"}, "values": {"magnetic_order": "antiferromagnetic", "kind_of_order_is_decided_in_this_method": true, "net_moment_μB_per_formula_unit": 0.0, "site_moments_μB": {"Mn1": [4.2, -4.2], "Mn2": [4.12, -4.12]}, "with_spin_orbit": {"sizes_of_spin_moments_μB": {"Mn": 4.16}}, "without_it_on_the_same_k_points": {"sizes_of_spin_moments_μB": {"Mn": 4.16}}, "list_of_orders": [{"order": "the ground state's order (spins opposed in all of the Mn1–Mn2 pairs at 3.25 Å, all of the Mn1–Mn1 pairs at 3.45 Å, all of the Mn2–Mn2 pairs at 4.74 Å and none of the Mn1–Mn2 pairs at 5.28 Å)", "energy_meV_per_magnetic_atom": -17.5}, {"order": "spins opposed in all of the Mn1–Mn2 pairs at 3.25 Å, none of the Mn1–Mn1 pairs at 3.45 Å, none of the Mn2–Mn2 pairs at 4.74 Å and all of the Mn1–Mn2 pairs at 5.28 Å", "energy_meV_per_magnetic_atom": -17.1}, {"order": "spins opposed in all of the Mn1–Mn2 pairs at 3.25 Å, all of the Mn1–Mn1 pairs at 3.45 Å, none of the Mn2–Mn2 pairs at 4.74 Å and half of the Mn1–Mn2 pairs at 5.28 Å", "energy_meV_per_magnetic_atom": -16.2}, {"order": "parallel spins", "energy_meV_per_magnetic_atom": 0}]}, "ground_state": {"method": "r²SCAN+U", "program": "dft", "energy_above_hull_meV_per_atom": 77}, "notes_on_the_results": {"notes": ["By their coarse meshes of k-points, the list's energies can be several meV off.", "Another structure of this formula, a measured one (COD 1004021) in space group R-3, lies 75 meV per atom below the crystal.", "Spins are opposed in all of the Mn1–Mn2 pairs at 3.23 Å and in all of the Mn1–Mn1 pairs at 3.46 Å. The spins form alternating (001) layers, 2.8 Å apart.", "This is the lowest state found from 22 collinear starts. The list's distances and energies, per Mn, are from rougher runs with fewer k-points, on the structure relaxed from parallel spins. With the two compared states relaxed and with the full k-points, this state lies 18.3 meV per Mn below parallel spins. The list leaves out further states, from −16.2 up."]}}